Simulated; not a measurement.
{"formula": "RbNd2CuS4", "space_group": "Cmcm", "property": "orbital make-up of the electronic states", "method": {"name": "r²SCAN, with Löwdin's projections of the states", "program": "our DFT code", "known_error": "In our tests on 61 crystals, our DFT code and VASP agreed within 0.05 eV on a centre and 1 point on a share nine times in ten, but another choice of orbitals often changes a share by 10 to 60% of itself, and typically moves a centre by 0.1 eV, or by 0.3 for an early metal's d and 0.7 for a metal's p."}, "notes": ["Our DFT code projects the states on free atoms' orbitals, made orthogonal by Löwdin's method, and our own script averages over energy, so counts and shares are approximate.", "A shell's centre is the mean energy of the middle 80% of its filled states, over all its element's atoms, and its marks are the means around their 10% and 90% points. Its count includes its share of the bonds, so a formally empty shell has one too.", "Energies are from the valence-band top, and states are counted down to −12 eV, or −17 for Rb 4p, Nd 5d and S 3p. A shell may have gaps between its marks, so its centre is a mean and needn't be a level. Weight in a distant band can pull a mark far out, and the centre too.", "The shares of the highest filled and the lowest empty state are means over any states that are degenerate with them. Those within 0.3 eV can differ, since a flatter band nearby can outweigh that state.", "The rest of the states lies in shells that aren't named, such as most elements' outer s, or in no orbital, as between the atoms. Most metals' empty p shells aren't projected on, so their neighbours' counts and shares take in part of that weight.", "The d shell of Nd is wide enough to take in part of the neighbours' states, so its weight in the filled states can be too high.", "These states are calculated without spin–orbit coupling, which would split Rb 4p.", "The remaining notes are on the crystal's structure and ground state.", "Nd is calculated as trivalent, with its 4f electrons held in the core, so their moment and levels are left out. Its PAW file is pslibrary's, regenerated with an added f projector that was set by agreement with VASP.", "r²SCAN puts Cu's and Ag's filled d levels too high, so such a compound's gap is typically 0.6 to 1.1 eV too narrow, and can close."], "structure": {"cell": {"a": 4.088, "b": 14.112, "c": 14.05}, "sites": [["Rb", "4c", 0, 0.1054, 0.25], ["Nd", "8f", 0, 0.3653, 0.0612], ["Cu", "4c", 0, 0.8347, 0.25], ["S", "4a", 0, 0, 0], ["S", "4c", 0, 0.4234, 0.25], ["S", "8f", 0, 0.2606, 0.6135]], "relaxed_in": "r²SCAN", "starting_structure": "a measured one from the Crystallography Open Database"}, "values": {"filled_shells": {"Rb 4p": {"electrons_per_atom": 6.0, "centre_eV": -10.63, "lower_mark_eV": -10.8, "upper_mark_eV": -10.6}, "Nd 5d": {"electrons_per_atom": 1.8, "centre_eV": null, "lower_mark_eV": null, "upper_mark_eV": -1.3}, "Cu 3d": {"electrons_per_atom": 9.7, "centre_eV": -1.62, "lower_mark_eV": -3.3, "upper_mark_eV": -0.5}, "S 3p": {"electrons_per_atom": 4.9, "centre_eV": -2.7, "lower_mark_eV": -4.0, "upper_mark_eV": -0.9}}, "shares_within_0.3_eV_of_the_valence_band_top_percent": {"Cu 3d": 47, "S 3p": 46, "Nd 5d": 3, "the rest": 3}, "shares_within_0.3_eV_of_the_conduction_band_bottom_percent": {"Nd 5d": 79, "S 3p": 12, "Cu 3d": 1, "the rest": 8}, "shares_of_the_highest_filled_state_percent": {"S 3p": 49, "Cu 3d": 47, "Nd 5d": 2, "the rest": 2}, "shares_of_the_lowest_empty_state_percent": {"Nd 5d": 78, "S 3p": 10, "Cu 3d": 3, "the rest": 9}}, "ground_state": {"method": "r²SCAN", "program": "our DFT code", "energy_above_hull_meV_per_atom": 0, "magnetic_order_without_4f_moments": "none"}, "notes_on_the_results": {"notes": ["Part of Nd 5d lies far down, among the s bands, which pull its lower mark down to −11.4 eV, and can pull its centre too, which comes out at −3.69 eV, so neither is given as a value.", "The highest energy at which Rb 4p holds most of the states is −10.48 eV, and the next band begins 5.55 eV above that."]}, "run_times": {"this_property": ["Our DFT code, r²SCAN single point with density of states (16 atoms, 147 k-points, 784-point k-mesh for the density of states): 48 s on 16 vCPUs (AMD EPYC)."]}}